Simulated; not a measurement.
{"formula": "Rb2SnIBr5", "space_group": "I4mm", "property": "electric field gradients and quadrupole couplings", "method": {"name": "r²SCAN+rVV10", "program": "dft", "known_error": "In our tests on 74 crystals, 83 quadrupole couplings of various elements lay typically 10% from the measured ones, and within 25% four times in five, though small ones can be far off."}, "notes": ["The gradients are for atoms at rest. Vzz is the tensor's principal value of largest size. A coupling is the size of eQVzz/h, for the isotope's tabulated quadrupole moment Q (Stone, IAEA, INDC(NDS)-0833, 2021). A site's number counts its element's sites in the structure's order.", "Spin–orbit coupling is left out, which can move the gradients at and beside Sn and I. In our tests it moved some heavy elements' by next to nothing, and Bi's in Bi₂Se₃ by over half.", "The remaining notes are on the crystal's structure and ground state.", "The gap of a halide in r²SCAN+rVV10 is typically 25 to 35% too narrow, by our tests.", "With spin–orbit coupling a gap in r²SCAN+rVV10 is usually too narrow, so it needn't be nearer the real one than the gap without."], "values": {"sites": {"Rb": {"Vzz_1e21_V_per_m2": -0.6, "asymmetry": 0.01, "isotope": "87Rb", "quadrupole_coupling_size_MHz": 1.95, "highest_NQR_line_MHz": 0.976}, "Sn": {"Vzz_1e21_V_per_m2": -0.81, "asymmetry": 0.0}, "I": {"Vzz_1e21_V_per_m2": 55.1, "asymmetry": 0.0, "isotope": "127I", "quadrupole_coupling_size_MHz": 917, "highest_NQR_line_MHz": 275}, "Br1": {"Vzz_1e21_V_per_m2": 35.6, "asymmetry": 0.0, "Vzz_axis": "along c (towards a neighbouring Sn)", "isotope": "79Br", "quadrupole_coupling_size_MHz": 265, "highest_NQR_line_MHz": 133}, "Br2": {"Vzz_1e21_V_per_m2": 35.4, "asymmetry": 0.01, "Vzz_axis": "at right angles to c (towards a neighbouring Sn)", "isotope": "79Br", "quadrupole_coupling_size_MHz": 264, "highest_NQR_line_MHz": 132}}}, "structure": {"cell": {"a": 7.591, "c": 10.867}, "sites": [["Rb", "4b", 0, 0.5, 0], ["Sn", "2a", 0, 0, 0.2489], ["I", "2a", 0, 0, 0.5088], ["Br", "2a", 0, 0, 0.0078], ["Br", "8c", 0.2442, 0.2442, 0.2501]], "relaxed_in": "r²SCAN+rVV10", "starting_structure": "a calculated one from the Alexandria database"}, "ground_state": {"method": "r²SCAN+rVV10", "program": "dft", "energy_above_hull_meV_per_atom": 10, "magnetic_order": "none"}, "notes_on_the_results": {"notes": ["By Löwdin's projections, Br1's p orbital along the axis of Vzz holds 1.57 electrons, and the two across it 1.94 each on average; Br2's p orbital along the axis of Vzz holds 1.58 electrons, and the two across it 1.94 each on average. These counts move charge from anions to cations, so they compare only between sites with like neighbours, and to about 0.03 electron. In our tests such counts followed large changes of a gradient, but not always those of about 10%."]}, "run_times": {"this_property": ["r²SCAN+rVV10 single point with electric field gradients (9 atoms, 5×5×5 k-mesh): 18 s on 4 vCPUs (Intel Xeon).", "r²SCAN+rVV10 single point (9 atoms, 5×5×5 k-mesh): 21 s on 4 vCPUs (Intel Xeon).", "Together these used 2.6 vCPU-minutes."]}}